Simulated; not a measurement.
{"fragment": "CH3CCH", "formula": "C3H4", "face": "Ru(10-15)", "about": "Part of a network of reactions for the thermal atomic layer deposition of Ru on itself. The slab was cut from the crystal at rev-vdW-DF2's lattice (a = 2.711, c = 4.276 Å), and is 7.2 Å thick, with its lowest 50% of atoms held. It has narrow (0001) terraces, between steps of both close-packed sorts. In rev-vdW-DF2's tests of this slab with Cl, CO and an adatom, a finer k-mesh than the energies' moved an energy of adsorption by up to 0.01 eV (0.6%), a wider cell (where the site was the same) by 0.01 eV (0.6%), and more held layers by 0.13 eV (7.0%), where the percentages are of those energies' mean size.", "method": "Plane-wave PAW DFT. rev-vdW-DF2 made the structures and vibrations, from starts that learned potentials proposed, and r²SCAN+rVV10, optB88-vdW and RPBE are single points on those structures. optB88-vdW is close kin to rev-vdW-DF2, so their agreement shows little, and RPBE has no dispersion, so it binds large fragments too weakly. A star marks what is adsorbed. Each fragment is alone in its cell on a clean face, where a film that grows is crowded and rough. Energies are electronic, with no zero-point energy unless they say so. The slab is Ru80, with its lowest 40 atoms held, in a cell of 1.35 nm² by 25 Å, with a dipole correction. Its k-mesh is 2×2 shifted for structures and 3×3 for energies, which are extrapolated from a Gaussian smearing of 0.2 eV. Each energy had a search for lower electronic states. rev-vdW-DF2's also tested for a magnet, and the other methods have spin only where it found one. Free molecules and solids were relaxed in rev-vdW-DF2 too, in cells and meshes of their own, and each method has one cutoff for them and the slab. Atoms count as bonded within 1.22 times the sum of their covalent radii plus 0.1 Å, and hollows of different stacking aren't told apart. Wavenumbers are with the slab held still, so by the reduced mass the stretch of a bond to one of its atoms is too low, by up to about half where that atom is much the lighter.", "search": "The learned potential PET-MAD relaxed 112 starts, which were made by docking it at random sites. It then tried 64 changes to the lowest. Another learned potential relaxed 144 more starts. DFT relaxed 5 of the proposed structures.", "known_errors": ["Against 9 binding energies of H, O and small molecules on Ru, Rh and Ir, derived from measurements, the mean absolute error was 0.33 eV (29% of the mean size) in rev-vdW-DF2, 0.49 (43%) in r²SCAN+rVV10, 0.33 (29%) in optB88-vdW and 0.29 (25%) in RPBE. In rev-vdW-DF2, all of them were too strong. RPBE's error is mostly that of NH₃ and two alkanes, which it binds too weakly or not at all. In rev-vdW-DF2, 7 differences between them of over 0.2 eV (0.61 on average) were 25% off, and 100% had the right sign. So rev-vdW-DF2 missed our pass mark (0.2 eV and 25%, with differences under 50% off and 85% right in sign). Trends between faces are barely tested. No measured case had a halogen, a precursor or a large ligand, or was on Mo or a compound.", "A random 75 early fragments were searched again, about three times as hard and from another seed. In rev-vdW-DF2 that found a state over 0.1 eV lower (3% of a mean formation energy) in 6 of them, by at most 0.8 eV. The larger ones among them had had about 50 to 65 starts on PET-MAD, where later ones have 112."], "first_starts_that_became_something_else_on_PET-MAD": {"CH3CC* + H*": 1}, "adsorption_energy_eV": {"reaction": "CH3CCH(g) → CH3CCH*", "rev-vdW-DF2": -3.24, "r²SCAN+rVV10": -3.56, "optB88-vdW": -3.03, "RPBE": -2.19, "range": "1.37 eV, 46% of their mean size (0.53 eV without RPBE)", "signs": "agree"}, "formation_energy_eV": {"reaction": "3 CH4(g) → CH3CCH* + 4 H2(g)", "rev-vdW-DF2": 1.59, "r²SCAN+rVV10": 1.75, "optB88-vdW": 1.74, "RPBE": 2.78, "range": "1.19 eV, 61% of their mean size (0.16 eV without RPBE)", "signs": "agree"}, "desorption": {"about": "Whole, by detailed balance with an ideal gas, assuming that every collision sticks with no barrier, on 15 sites a nm². It may react sooner. The adsorbate's atoms vibrate harmonically on a rigid slab, with imaginary modes and those under 50 cm⁻¹ raised to that, which understates the entropy of what is loosely bound.", "°C": [200, 300, 400], "rev-vdW-DF2_zero_point_change_on_adsorbing_eV": -0.02, "free_energy_of_adsorption_at_10_Pa_eV": {"rev-vdW-DF2": [-2.02, -1.76, -1.5], "r²SCAN+rVV10": [-2.33, -2.07, -1.81], "optB88-vdW": [-1.81, -1.55, -1.29], "RPBE": [-0.97, -0.71, -0.45]}, "log10_rate_constant_per_s": {"rev-vdW-DF2": [-17.4, -11.4, -7.2], "r²SCAN+rVV10": [-20.7, -14.2, -9.6], "optB88-vdW": [-15.1, -9.5, -5.6], "RPBE": [-6.2, -2.2, 0.7], "range": [14.5, 12.0, 10.3], "range_without_RPBE": [5.6, 4.7, 4.0]}}, "in_rev-vdW-DF2": {"bonded": "C to 3 Ru; H to 1 Ru; C to 2 Ru", "bonds_to_the_slab_Å": {"C1–Ru(s)": [2.12, 2.12, 2.19], "H2–Ru(s)": [1.88], "C3–Ru(s)": [2.12, 2.12]}, "own_bonds_Å": {"C1–H2": 1.19, "C1–C3": 1.44, "C3–C4": 1.51, "C4–H5": 1.1, "C4–H6": 1.1, "C4–H7": 1.1}, "bader_charge_e": -0.64, "bader_charges_e": {"C1": -0.44, "H2": -0.0, "C3": -0.27, "C4": 0.02, "H5": 0.02, "H6": 0.01, "H7": 0.02}, "work_function_eV": {"clean": 4.87, "with_it": 4.61}, "d_band_centre_of_the_bonded_atoms_when_clean_eV": -1.45, "largest_move_of_a_slab_atom_Å": 0.06, "wavenumbers_cm-1": "79 142 158 255 308 330 379 571 612 896 944 1025 1181 1313 1334 1413 1427 2061 2904 2955 3013", "poses_and_their_eV_above_it_on_the_structures_mesh": [["C to 3 Ru; H to 1 Ru; C to 2 Ru", 0.0], ["C to 2 Ru (×2)", 0.11], ["C to 3 Ru; C to 2 Ru", 0.15], ["C to 2 Ru (×2)", 0.29], ["C to 3 Ru (×2)", 0.31]], "structure_Å": "C1 0.00 0.00 0.11; H2 -0.94 -0.10 0.84; C3 1.19 0.14 0.91; C4 1.12 0.14 2.42; H5 0.47 0.96 2.77; H6 2.11 0.26 2.88; H7 0.69 -0.81 2.78; Ru(s) 0.08 1.41 -1.47; Ru(s) 0.37 -1.35 -1.47; Ru(s) -2.02 -0.21 -0.70; Ru(s) 2.36 1.59 -0.11; Ru(s) 2.65 -1.04 -0.11"}, "run_times": ["a search for a fragment's poses with the learned potential PET-MAD (87 atoms): 581 s on 16 vCPUs (Intel Xeon).", "relaxations with a learned potential, and not DFT (87 atoms): 25 s on one shared H100.", "rev-vdW-DF2 relaxation of a slab, 6 runs (80 to 87 atoms): 45 to 575 s each on 16 vCPUs (AMD EPYC, Intel Xeon).", "rev-vdW-DF2 single point on a slab, with a search for lower electronic states, 3 runs (80 to 87 atoms): 31 to 1,072 s each on 16 vCPUs (AMD EPYC, Intel Xeon).", "r²SCAN+rVV10 single point on a slab, with a search for lower electronic states, 2 runs (80 to 87 atoms): 170 to 438 s each on 16 vCPUs (AMD EPYC, Intel Xeon).", "optB88-vdW single point on a slab, with a search for lower electronic states, 2 runs (80 to 87 atoms): 45 to 88 s each on 16 vCPUs (AMD EPYC).", "RPBE single point on a slab, with a search for lower electronic states, 2 runs (80 to 87 atoms): 39 to 130 s each on 16 vCPUs (AMD EPYC, Intel Xeon).", "rev-vdW-DF2 force constants of an adsorbate by finite differences in the DFT code, 2 runs (87 atoms): 664 to 1,177 s each on 16 vCPUs (AMD EPYC, Intel Xeon)."]}